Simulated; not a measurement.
{"formula": "Rb2CaMnCl6", "space_group": "Fm-3m", "property": "magnetic ground state among collinear orders", "method": {"name": "r²SCAN+U+rVV10 (U = 1.7 eV on Mn)", "program": "dft", "known_error": "On oxides and halides with a U in our tests, it told rightly whether a magnet has a net moment or is an antiferromagnet in 158 of 184, missed measured ordered moments by 0.3 μB on average, and gave an order to 10 of 11 that really have none. Its competing phases and elements may have used any of our builds. Put on one zero, their energies agreed within 0.13 meV per atom in nine of ten, but about one magnetic run in fifty ended in another state."}, "notes": ["The moments are spins alone, and a site's is that within a sphere whose radius is about 0.4 of its atom's shortest bond.", "In our tests on five chlorides and bromides, the gap in r²SCAN with a U was up to 1.5 eV too narrow."], "caution": "Some of these results are doubtful; see the notes after them.", "values": {"magnetic_order": "antiferromagnetic", "kind_of_order_is_decided_in_this_method": true, "net_moment_μB_per_formula_unit": 0.0, "site_moments_μB": {"Mn": [4.47, -4.47]}, "list_of_orders": [{"order": "the ground state's order (spins opposed in half of the Mn–Mn pairs at 7.32 Å)", "energy_meV_per_magnetic_atom": -0.6}, {"order": "spins opposed in 2/3 of the Mn–Mn pairs at 7.32 Å", "energy_meV_per_magnetic_atom": -0.3}, {"order": "parallel spins", "energy_meV_per_magnetic_atom": 0}]}, "structure": {"cell": {"a": 10.351}, "sites": [["Rb", "8c", 0.25, 0.25, 0.25], ["Ca", "4a", 0, 0, 0], ["Mn", "4b", 0.5, 0.5, 0.5], ["Cl", "24e", 0.2575, 0, 0]], "relaxed_in": "r²SCAN+U+rVV10 (U = 1.7 eV on Mn)", "starting_structure": "a calculated one from the Alexandria database"}, "ground_state": {"method": "r²SCAN+U+rVV10", "program": "dft", "energy_above_hull_meV_per_atom": 10}, "notes_on_the_results": {"notes": ["By their coarse meshes of k-points, the list's energies can be several meV off.", "Spins are opposed in half of the Mn–Mn pairs at 7.32 Å and in all at 10.35 Å. The spins form alternating (111) layers, 6.0 Å apart. With its spins parallel, the net moment is 5.00 μB per formula unit, which counts the spin outside the spheres too. The spins lie 7.3 Å or more apart and hardly couple, so they would be paramagnetic at all but the lowest temperatures.", "This is the lowest state found from three collinear starts. The list's distances and energies, per Mn, are from rougher runs with fewer k-points, on the structure relaxed from parallel spins. With the full k-points, and relaxed only where that promised a gain, this state lies 0.6 meV per Mn below parallel spins. Relaxing this order promised next to no gain, so its structure is the one to which the parallel start relaxed."]}}